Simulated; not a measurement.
{"formula": "CrGa4", "space_group": "Im-3m", "property": "surface energy and work function", "of": {"face": "(1 1 0)", "termination": "half a plane of Ga, with CrGa2 at 1.98 Å beneath it as cut"}, "method": {"name": "r²SCAN on a slab", "program": "dft", "known_error": "In our r²SCAN tests, work functions were 0.2 eV too low on average and up to 0.7 (37 faces of 16 crystals), and five elements' mean surface energies within 21% of measurement; compounds' are untested."}, "notes": ["The slab has no spin, so any moment that Cr would take up at the face is left out.", "The surface stress is rough: in our test on one face of a metal, it went from 0.8 to 1.9 N/m with the mesh and the thickness.", "The cut leaves half of one plane on each side, and a face that ends in a whole plane can have very different values.", "The cut breaks 18.0 Ga–Ga (2.80 Å) and 9.0 Cr–Ga (2.42 Å) bonds per nm², for the two new faces together.", "The slab is bare and stoichiometric. A learned potential (PET-OMat) chose its cut and starting positions, from which r²SCAN relaxed it. A reconstruction may have been missed, and no other thickness was tried."], "structure": {"cell": {"a": 5.6}, "sites": [["Cr", "2a", 0, 0, 0], ["Ga", "8c", 0.25, 0.25, 0.25]], "relaxed_in": "r²SCAN", "starting_structure": "a calculated one from the Materials Project", "slab": {"atoms": 40, "thickness_A": 15.8, "surface_cell": {"a": 5.6, "b": 7.92, "gamma": 90.0}}}, "values": {"surface_energy_J_per_m2": 1.59, "work_function_eV": 3.91, "tensile_surface_stress_averaged_over_directions_N_per_m": -0.5, "outer_atoms_move_out_from_slab_middle_A": {"Ga": -0.2}}, "ground_state": {"method": "r²SCAN", "program": "dft", "energy_above_hull_meV_per_atom": 0, "magnetic_order": "none"}, "notes_on_the_results": {"notes": ["Another cut of this face gives 1.65 J/m², as the mean of its two sides."]}, "run_times": {"this_property": ["The learned potential PET-OMat, first guess at the structure, which DFT may not use (5 atoms): 9 s on 4 vCPUs (AMD EPYC).", "The learned potential PET-OMat, screening and relaxations of candidate slabs, 3 runs (at most 112 atoms): from 36 s (1 face) to 2.9 min (7 faces) on 16 vCPUs (Intel Xeon), summing to 4.5 min.", "r²SCAN relaxation in a fixed cell, 5 runs (cell with vacuum): from 26 s (30 atoms, 49 k-points, 5 steps) to 3.1 min (60 atoms, 24 k-points, 6 steps) on 16 vCPUs (AMD EPYC), summing to 6.9 min.", "r²SCAN single point, 8 runs: from 23 s (10 atoms, 1,190 k-points) to 3.1 min (60 atoms, 48 k-points, cell with vacuum) on 16 vCPUs (AMD EPYC), summing to 8.8 min.", "r²SCAN single point, 2 runs (5 atoms): 35 s (2,448 k-points) and 43 s (2,400 k-points) on 4 vCPUs (AMD EPYC).", "Together these used 5.5 vCPU-hours.", "These runs were for 5 cuts of its faces together."]}}